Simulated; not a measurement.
{"formula": "C14H10F2N2O2", "space_group": "P2_1/c", "property": "orbital make-up of the electronic states", "method": {"name": "r²SCAN+rVV10, with Löwdin's projections of the states", "program": "our DFT code", "known_error": "In our tests on 61 crystals, our DFT code and VASP agreed within 0.05 eV on a centre and 1 point on a share nine times in ten, but another choice of orbitals often changes a share by 10 to 60% of itself, and typically moves a centre by 0.1 eV, or by 0.3 for an early metal's d and 0.7 for a metal's p."}, "notes": ["Our DFT code projects the states on free atoms' orbitals, made orthogonal by Löwdin's method, and our own script averages over energy, so counts and shares are approximate.", "A shell's centre is the mean energy of the middle 80% of its filled states, over all its element's atoms, and its marks are the means around their 10% and 90% points. Its count includes its share of the bonds, so a formally empty shell has one too.", "Energies are from the valence-band top, and states are counted down to −12 eV. A shell may have gaps between its marks, so its centre is a mean and needn't be a level. Weight in a distant band can pull a mark far out, and the centre too.", "The shares of the highest filled and the lowest empty state are means over any states that are degenerate with them. Those within 0.3 eV can differ, since a flatter band nearby can outweigh that state.", "The rest of the states lies in shells that aren't named, such as most elements' outer s, or in no orbital, as between the atoms.", "The remaining notes are on the crystal's structure and ground state.", "In a crystal of molecules, the gap in r²SCAN+rVV10 was typically 35 to 45% narrower than by G₀W₀ in our tests."], "caution": "Some of these results are doubtful; see the notes after them.", "structure": {"cell": {"a": 4.739, "b": 6.78, "c": 17.661, "beta": 92.9}, "sites": [["C", "4e", 0.0336, 0.1305, 0.4039], ["C", "4e", 0.1012, 0.704, 0.8594], ["C", "4e", 0.1242, 0.1815, 0.6934], ["C", "4e", 0.1392, 0.2117, 0.9561], ["C", "4e", 0.1792, 0.5492, 0.9072], ["C", "4e", 0.1893, 0.6481, 0.1503], ["C", "4e", 0.2697, 0.4961, 0.1988], ["H", "4e", 0.1848, 0.1986, 0.2314], ["H", "4e", 0.2179, 0.6586, 0.3632], ["H", "4e", 0.2603, 0.5838, 0.5332], ["H", "4e", 0.3555, 0.5652, 0.9481], ["H", "4e", 0.4428, 0.5177, 0.2402], ["O", "4e", 0.3871, 0.2085, 0.9817], ["N", "4e", 0.0457, 0.571, 0.5254], ["F", "4e", 0.3282, 0.6786, 0.6588]], "relaxed_in": "r²SCAN+rVV10", "starting_structure": "a measured one from the Crystallography Open Database"}, "values": {"filled_shells": {"C 2p": {"electrons_per_atom": 2.7, "centre_eV": -5.05, "lower_mark_eV": -9.8, "upper_mark_eV": -1.0}, "H 1s": {"electrons_per_atom": 0.7, "centre_eV": -6.27, "lower_mark_eV": -10.5, "upper_mark_eV": -3.3}, "O 2p": {"electrons_per_atom": 4.7, "centre_eV": -3.14, "lower_mark_eV": -6.8, "upper_mark_eV": -0.8}, "N 2p": {"electrons_per_atom": 3.6, "centre_eV": -6.42, "lower_mark_eV": -11.2, "upper_mark_eV": -0.3}, "F 2p": {"electrons_per_atom": 5.3, "centre_eV": -6.16, "lower_mark_eV": -9.5, "upper_mark_eV": -3.3}}, "shares_within_0.3_eV_of_the_valence_band_top_percent": {"N 2p": 55, "O 2p": 22, "C 2p": 19, "F 2p": 1, "the rest": 2}, "shares_within_0.3_eV_of_the_conduction_band_bottom_percent": {"C 2p": 77, "O 2p": 13, "N 2p": 4, "F 2p": 1, "H 1s": 1, "the rest": 4}, "shares_of_the_highest_filled_state_percent": {"N 2p": 57, "O 2p": 22, "C 2p": 18, "F 2p": 1, "the rest": 2}, "shares_of_the_lowest_empty_state_percent": {"C 2p": 78, "O 2p": 13, "N 2p": 4, "H 1s": 1, "the rest": 4}}, "ground_state": {"method": "r²SCAN+rVV10", "program": "our DFT code", "energy_above_hull_meV_per_atom": 300, "magnetic_order": "none"}, "notes_on_the_results": {"notes": ["What a shell has below the lowest energy that is counted, as in the 2s bands of N, O and F, is left out, so its count can be short. That limit may run through a band here, so the marks and centres of H 1s and N 2p may depend on it.", "The remaining notes are on the crystal's structure and ground state.", "Its volume ends 7% smaller than in the measured structure from which it began. The calculation leaves out thermal and zero-point expansion."]}, "run_times": {"this_property": ["Our DFT code, r²SCAN+rVV10 single point with density of states (60 atoms, 72 k-points, 384-point k-mesh for the density of states): 2.4 min on 16 vCPUs (Intel Xeon)."]}}